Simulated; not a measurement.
{"formula": "C12H19O4P", "space_group": "P2_1", "property": "spin–orbit splittings at the band edges", "method": {"name": "r²SCAN with spin–orbit coupling", "program": "dft", "known_error": "In our tests on 11 semiconductors with no atom heavier than tellurium, r²SCAN's split-off energies were typically 5% under the measured ones (in Carrier and Wei, arXiv:cond-mat/0403409), while its gaps are usually too narrow, and its spin splittings have had only one test against measurement (Sakano et al., arXiv:1205.3005)."}, "notes": ["The bands, and so the gap, were made self-consistent with spin–orbit coupling, with no atom moved.", "Coordinates of k are in the reciprocal axes of the conventional cell.", "The remaining notes are on the crystal's structure and ground state.", "In a crystal of molecules, the gap in r²SCAN+rVV10 was typically 35 to 45% narrower than by G₀W₀ in our tests."], "caution": "The crystal's structure or ground state is in some doubt; see the notes after the results.", "values": {"r²SCAN_gap_without_the_coupling_eV": 4.75, "r²SCAN_gap_with_the_coupling_eV": 4.75, "valence_top_at": "zone-boundary point k = (0.5, 0, 0)", "conduction_bottom_at": "Γ", "valence_spin_splitting_meV": 0, "valence_spin_splitting_coefficient_α_eV_Å": "under 0.05", "conduction_spin_splitting_meV": 0, "conduction_spin_splitting_coefficient_α_eV_Å": "under 0.05"}, "structure": {"cell": {"a": 9.753, "b": 6.434, "c": 10.409, "beta": 99.71}, "sites": [["C", "2a", 0.0391, 0, 0.1771], ["C", "2a", 0.0166, 0.2782, 0.8399], ["C", "2a", 0.0666, 0.2836, 0.6089], ["C", "2a", 0.1017, 0.2159, 0.7374], ["C", "2a", 0.1026, 0.6235, 0.1589], ["C", "2a", 0.1432, 0.2232, 0.5144], ["C", "2a", 0.2154, 0.0817, 0.7654], ["C", "2a", 0.253, 0.0851, 0.5455], ["C", "2a", 0.2905, 0.0079, 0.6719], ["C", "2a", 0.3444, 0.6362, 0.6407], ["C", "2a", 0.4011, 0.842, 0.7011], ["C", "2a", 0.4635, 0.4023, 0.3446], ["H", "2a", 0.0202, 0.8887, 0.4174], ["H", "2a", 0.1199, 0.0149, 0.263], ["H", "2a", 0.086, 0.0429, 0.0929], ["H", "2a", 0.0839, 0.2708, 0.9346], ["H", "2a", 0.0437, 0.6112, 0.8144], ["H", "2a", 0.0641, 0.4647, 0.1419], ["H", "2a", 0.1159, 0.2834, 0.4161], ["H", "2a", 0.1615, 0.6634, 0.0819], ["H", "2a", 0.1736, 0.6267, 0.2522], ["H", "2a", 0.2517, 0.5882, 0.6787], ["H", "2a", 0.3104, 0.0338, 0.4706], ["H", "2a", 0.3158, 0.6495, 0.5348], ["H", "2a", 0.3872, 0.4446, 0.0429], ["H", "2a", 0.3821, 0.2894, 0.3093], ["H", "2a", 0.4254, 0.8347, 0.1035], ["H", "2a", 0.4277, 0.5556, 0.3083], ["H", "2a", 0.423, 0.8188, 0.8062], ["H", "2a", 0.4222, 0.5133, 0.6622], ["H", "2a", 0.4762, 0.405, 0.4508], ["P", "2a", 0.372, 0.113, 0.9938], ["O", "2a", 0.251, 0.0081, 0.8949], ["O", "2a", 0.3174, 0.3271, 0.0291], ["O", "2a", 0.3823, 0.9735, 0.1164], ["O", "2a", 0.4936, 0.628, 0.0586]], "relaxed_in": "r²SCAN+rVV10", "starting_structure": "a measured one from the Crystallography Open Database"}, "ground_state": {"method": "r²SCAN+rVV10", "program": "dft", "energy_above_hull_meV_per_atom": 85, "magnetic_order": "none"}, "notes_on_the_results": {"notes": ["Without the coupling, neither edge is a threefold level that lies clear of the other bands, so no split-off energy is given.", "Spins at the valence edge: the band's two branches lie within 1 meV of each other. Near the zone-boundary point k = (0.5, 0, 0) they have no splitting that is linear in k, or one with a coefficient under 0.05 eV Å.", "Spins at the conduction edge: the band's two branches lie within 1 meV of each other. Near Γ they have no splitting that is linear in k, or one with a coefficient under 0.05 eV Å.", "The remaining notes are on the crystal's structure and ground state.", "The crystal's relaxation moved far from the starting structure.", "Its volume ends 9% smaller and its cell's c ends 7% shorter than in the measured structure from which it began. The calculation leaves out thermal and zero-point expansion."]}, "run_times": {"this_property": ["r²SCAN single point, 2 runs (72 atoms): 22 s (18 k-points) and 36 s (60 k-points) on 16 vCPUs (Intel Xeon).", "r²SCAN single point with band energies, 2 runs (72 atoms, 18 k-points): 27 s (bands at 20 k-points) and 43 s (bands at 44 k-points) on 16 vCPUs (Intel Xeon).", "r²SCAN+SOC single point with band energies (72 atoms, 18 k-points, with a search for the band edges over many further k-points): 5.1 min on 16 vCPUs (Intel Xeon).", "Together these used 1.9 vCPU-hours."]}}